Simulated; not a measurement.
{"formula": "SrLaAuTe2Se", "space_group": "Cmcm", "property": "large polarons", "method": {"name": "r²SCAN+rVV10, by Fröhlich's model and Feynman's solution of it, from the band masses, the Born charges and the vibrations at Γ, with the response to a field in r²SCAN", "program": "dft", "known_error": "In our tests on six simple semiconductors and halides, the electrons' coupling lay within 20% of the value that follows from measurements in five (listed by Devreese, arXiv:cond-mat/0004497) and was half of it in CuCl (whose measured phonon we took from memory), and holes, edges of d or f bands and compounds of Pb, Bi or Po weren't tested."}, "notes": ["Spin–orbit coupling is left out. Where an edge is made of the levels of Au or Te or Se, other than s levels, it can change that carrier's mass severalfold, and the other values change with the mass.", "Masses are in electron masses, at the polar phonons' energy from each band edge, and α is the Fröhlich coupling. The model leaves out short-range forces, which can trap a carrier whatever its α.", "Here k is in the reciprocal vectors of the cell that is given.", "The remaining notes are on the crystal's structure and ground state.", "Without spin–orbit coupling, a narrow gap in r²SCAN+rVV10 of a compound of Sb, Te, Hg or Tl can be too wide as well as too narrow.", "With spin–orbit coupling a gap in r²SCAN+rVV10 is usually too narrow, so it needn't be nearer the real one than the gap without."], "caution": "Some of these results are doubtful; see the notes after them.", "structure": {"cell": {"a": 4.422, "b": 14.616, "c": 11.108}, "sites": [["Sr", "4c", 0, 0.2649, 0.25], ["La", "4a", 0, 0, 0], ["Au", "4c", 0, 0.5269, 0.25], ["Te", "8f", 0, 0.3476, 0.5652], ["Se", "4c", 0, 0.9178, 0.25]], "relaxed_in": "r²SCAN+rVV10", "starting_structure": "a calculated one from the Open Quantum Materials Database"}, "values": {"electron_frohlich_coupling": null, "electron_polaron_binding_meV": null, "electron_polaron_mass_m_e": null, "hole_frohlich_coupling": null, "hole_polaron_binding_meV": null, "hole_polaron_mass_m_e": null, "mean_longitudinal_polar_phonon_meV": null}, "ground_state": {"method": "r²SCAN+rVV10", "program": "dft", "energy_above_hull_meV_per_atom": 73, "magnetic_order": "none"}, "notes_on_the_results": {"notes": ["A polar vibration is so soft that the coupling depends on small errors in the forces. The lowest polar one lies at 13 cm⁻¹, and its kinetic energy is 71% Au and 19% Te. Adding (2.5 meV)² to the square of each vibration's energy changes the coupling by more than our limit of 8%.", "ε∞ is 8.58 and ε₀ is 19.5, and 1/ε∞ − 1/ε₀, as a mean over directions, is 0.0645. The longitudinal polar modes that screen most lie between 2 and 22 meV. One mean stands for them only roughly. Of all this, only ε∞ counts as a value.", "Electrons, at Γ: the conductivity mass is 0.27, and α uses ⟨√m⟩² = 0.27. Summed over the polar modes, α is 1.13, and with a mean phonon of 14 meV the length √(ħ/2mω) is 31.9 Å. The polaron is bound by 16.1 meV, and its mass is 0.33. None of these numbers for the electrons counts as a value, since they rest on that soft vibration, and since in r²SCAN+rVV10 another valley at a point near k = (0, 0.83, 0), or a flat stretch of the band, lies within 0.05 eV of their edge, and the model leaves that out.", "Holes, at Γ: the conductivity mass is 0.43, and α uses ⟨√m⟩² = 0.48, over 2 bands. Summed over the polar modes, α is 1.46, and with a mean phonon of 15 meV the length √(ħ/2mω) is 23.3 Å. The polaron is bound by 21.6 meV, and its mass is 0.63. With the band's anisotropy, the coupling is taken to add to the polaron's mass as α = 2.00 would in a round band. By direction and band, the masses run from about 0.19 to 1.7 or more, so one mass stands for them only roughly. None of these numbers for the holes counts as a value, since they rest on that soft vibration.", "The lowest vibration at Γ, at 13 cm⁻¹, is too near zero to tell whether the crystal would distort.", "With so narrow a calculated gap, ε∞ and a light band's mass can be far off, and the polarons' values with them."]}, "run_times": {"this_property": ["r²SCAN+rVV10 finite-difference Γ-point phonons with their ground state, 2 runs (12 atoms): 2.9 min (80 k-points) and 7.7 min (288 k-points) on 16 vCPUs (Intel Xeon).", "r²SCAN DFPT permittivity and Born charges with their ground state (12 atoms, 80 k-points, 240-point k-mesh for the density and further k-points of its own for the field's response): 2.8 min on 16 vCPUs (Intel Xeon).", "r²SCAN+rVV10 single point with band energies (12 atoms, 24 k-points, bands at 56 k-points): 21 s on 16 vCPUs (Intel Xeon).", "r²SCAN+rVV10 single point with band energies, 3 runs (12 atoms, 24 k-points): from 11 s (bands at 4 k-points) to 14 s (bands at 8 k-points) on 4 vCPUs (Intel Xeon), summing to 39 s.", "Together these used 3.7 vCPU-hours."]}}